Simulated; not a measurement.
{"material": "amorphous Al₅₀Y₂₈Sc₁₃La₉ oxide", "family": "amorphous high-κ oxides", "design": {"base": "Al", "second": "La", "second_percent": 9, "third": "Y", "third_percent": 28, "fourth": "Sc", "fourth_percent": 13, "nitrogen": 0}, "nominal_atomic_percent": {"Al": 20.0, "La": 3.6, "O": 60.0, "Sc": 5.2, "Y": 11.2}, "method": "One cell of this glass, which learned potentials quenched from the melt and DFT then relaxed. One cell's values scatter about the glass's. Springs kept the hot anions from pairing. So fast a quench leaves more disorder than a real glass has, and the composition may really crystallise or unmix. VASP then calculated the cells in r²SCAN+rVV10 at one k-point, without spin. A learned potential proposes how the ions follow a strain or a field, and directions in which it slides are pinned. That can leave one cell's modulus a fifth too high. The moduli are Voigt's averages, an upper bound. Neighbours are counted within 1.32 times the cation's usual distance to its three nearest anions, and their means are over the cations. The mean bond length averages each kind of bond's median. The formation energy is from the elements' crystals and molecules, with no correction. The electrons' responses are plain r²SCAN's. The spectrum is of independent electrons on a finer mesh, with the empty bands raised by HSE06's shift. Tauc's line is fitted where α is 30,000 to 200,000 per cm, and no gap is given where it ends well below the cells' lowest transitions. The index is at 633 nm, from ε∞ in a finite field, with that spectrum's dispersion.", "check_against_measurements": {"summary": "Against measurements on dense films and bulk glasses of oxides and oxynitrides, this method's mean error, and its root-mean-square error in a change, were: density 1% low and 5% (45 cases); Young's modulus 18% low and 21% (29 cases); index 1% high and 3% (34 cases); dielectric constant κ 3% low and 37% (76 cases); Tauc gap 13% low and 23% (31 cases, and 1 with no value). Over amorphous materials of all sorts, they were 1% high and 2% for 50 bond lengths, and 1% high and 13% for 53 coordination numbers. No formation energy or thermal conductivity was compared.", "properties": {"density": {"bar": "met", "least_change_taken_as_resolved": "12%"}, "Young's modulus": {"bar": "missed, with an error in a change of 21% (23% among films), against a bar of 11% and 64% for predicting no change", "least_change_taken_as_resolved": "26%"}, "refractive index": {"bar": "missed, with an error in a change of 4.1% among films, against a bar of 3.5% and 19% for predicting no change", "least_change_taken_as_resolved": "7%"}, "dielectric constant κ": {"bar": "missed, with an error in a change of 37% (45% among films), against a bar of 15% and 90% for predicting no change", "least_change_taken_as_resolved": "57%"}, "Tauc gap": {"bar": "missed, with an error in a change of 23%, against a bar of 9% and 39% for predicting no change", "least_change_taken_as_resolved": "26%"}, "mean bond length": {"bar": "missed, with an error in a change of 2.7% among films, against a bar of 2% and 22% for predicting no change", "least_change_taken_as_resolved": "4%"}, "mean coordination number": {"bar": "missed, with an error in a change of 13% (15% among films), against a bar of 10% and 69% for predicting no change", "least_change_taken_as_resolved": "17%"}}}, "atoms_in_the_cell": {"Al": 20, "La": 4, "O": 60, "Sc": 5, "Y": 11}, "density_g_per_cm3": 4.314, "youngs_modulus_gpa": 134.946, "mean_coordination": 5.5, "mean_bond_length_angstrom": 2.117, "formation_energy_ev_per_atom": -3.548, "bulk_modulus_gpa": 108.702, "shear_modulus_gpa": 52.179, "failures": [], "structure_from_the_learned_potential": {"cubic_cell_side_angstrom": 10.78, "positions_angstrom": {"Al": [[0.049, 5.657, 3.109], [3.912, 7.864, 4.719], [6.103, 0.189, 7.516], [6.864, 2.383, 9.655], [3.432, 5.612, 1.827], [8.23, 3.497, 2.869], [0.112, 1.698, 4.319], [5.038, 2.989, 7.319], [8.753, 7.561, 7.515], [5.022, 7.698, 0.933], [4.903, 5.224, 10.004], [9.614, 6.876, 9.973], [8.683, 7.149, 4.324], [9.606, 1.882, 8.369], [1.852, 10.122, 4.81], [8.613, 0.585, 2.564], [3.196, 9.381, 7.093], [10.645, 0.479, 0.294], [6.7, 9.01, 3.2], [8.574, 2.641, 5.737]], "La": [[7.474, 9.901, 10.689], [5.73, 4.803, 4.283], [1.209, 8.48, 1.904], [0.403, 9.51, 8.611]], "O": [[8.871, 1.252, 6.864], [7.998, 8.747, 4.363], [9.503, 10.417, 1.347], [0.964, 0.756, 5.486], [9.621, 4.574, 2.486], [6.655, 10.763, 5.878], [8.706, 5.775, 0.19], [6.916, 9.833, 8.52], [3.689, 4.663, 0.312], [1.466, 10.534, 3.097], [6.317, 1.307, 0.082], [7.531, 6.118, 3.56], [0.321, 2.772, 8.083], [10.134, 3.06, 5.083], [5.058, 6.356, 2.206], [4.586, 2.155, 5.848], [9.44, 0.626, 4.113], [5.93, 6.573, 10.524], [7.477, 2.964, 4.39], [5.602, 4.576, 6.834], [0.954, 4.546, 10.114], [2.195, 3.797, 5.964], [1.656, 5.609, 2.345], [0.673, 5.425, 4.723], [4.058, 1.283, 2.635], [1.989, 0.761, 8.624], [9.629, 8.962, 6.774], [7.059, 7.076, 7.607], [2.233, 8.343, 4.232], [8.798, 2.183, 1.877], [5.075, 8.899, 3.865], [5.044, 9.126, 10.628], [6.05, 3.943, 9.744], [1.291, 2.533, 3.275], [9.518, 6.063, 8.38], [3.178, 7.313, 0.889], [6.978, 10.731, 2.812], [3.404, 10.519, 5.56], [9.828, 0.492, 9.499], [1.389, 10.297, 0.346], [9.271, 6.641, 5.895], [8.553, 2.873, 9.49], [3.519, 3.236, 8.24], [4.476, 10.373, 7.923], [0.576, 2.058, 0.503], [10.215, 7.31, 3.35], [1.413, 6.29, 7.399], [1.501, 9.259, 6.495], [4.118, 7.96, 6.512], [3.872, 4.098, 2.873], [8.535, 3.9, 6.914], [0.363, 7.521, 10.555], [8.956, 8.35, 9.301], [6.78, 8.184, 1.64], [4.087, 6.159, 8.79], [3.764, 6.074, 4.747], [6.222, 1.886, 8.069], [2.703, 8.723, 8.797], [6.755, 4.065, 2.01], [3.226, 1.801, 0.168]], "Sc": [[2.202, 4.185, 4.024], [2.153, 1.277, 1.951], [1.927, 2.77, 9.64], [7.15, 6.048, 1.52], [8.594, 10.31, 5.677]], "Y": [[7.462, 5.039, 8.249], [3.434, 10.567, 9.976], [2.466, 1.736, 6.708], [10.706, 4.554, 6.753], [2.053, 6.421, 9.75], [5.371, 8.098, 8.527], [4.917, 2.731, 1.261], [9.95, 3.775, 0.382], [0.602, 7.463, 5.655], [3.401, 5.469, 6.84], [5.103, 0.531, 4.389]]}}, "structure_relaxed_by_dft": {"cubic_cell_side_angstrom": 10.784, "positions_angstrom": {"Al": [[0.047, 5.658, 3.114], [3.906, 7.858, 4.711], [6.108, 0.199, 7.515], [6.871, 2.388, 9.639], [3.431, 5.613, 1.834], [8.237, 3.484, 2.877], [0.097, 1.701, 4.319], [5.036, 2.996, 7.307], [8.754, 7.577, 7.531], [5.037, 7.697, 0.946], [4.911, 5.226, 10.007], [9.613, 6.87, 9.983], [8.683, 7.15, 4.337], [9.622, 1.873, 8.373], [1.854, 10.131, 4.811], [8.62, 0.57, 2.566], [3.199, 9.397, 7.095], [10.649, 0.48, 0.296], [6.703, 9.012, 3.209], [8.566, 2.65, 5.75]], "La": [[7.476, 9.899, 10.687], [5.719, 4.78, 4.273], [1.185, 8.481, 1.908], [0.421, 9.494, 8.639]], "O": [[8.872, 1.258, 6.87], [7.999, 8.75, 4.378], [9.515, 10.407, 1.348], [0.966, 0.762, 5.473], [9.624, 4.565, 2.502], [6.651, 10.78, 5.873], [8.712, 5.766, 0.2], [6.932, 9.848, 8.512], [3.695, 4.672, 0.312], [1.477, 10.531, 3.093], [6.309, 1.301, 0.052], [7.526, 6.113, 3.58], [0.338, 2.753, 8.075], [10.125, 3.059, 5.085], [5.064, 6.344, 2.209], [4.576, 2.183, 5.825], [9.446, 0.607, 4.115], [5.935, 6.568, 10.538], [7.468, 2.947, 4.394], [5.603, 4.585, 6.824], [0.949, 4.545, 10.102], [2.173, 3.811, 5.97], [1.652, 5.621, 2.341], [0.67, 5.433, 4.728], [4.065, 1.288, 2.628], [2.001, 0.753, 8.629], [9.642, 8.973, 6.795], [7.056, 7.094, 7.606], [2.227, 8.348, 4.239], [8.807, 2.17, 1.883], [5.078, 8.886, 3.867], [5.062, 9.116, 10.629], [6.059, 3.95, 9.738], [1.281, 2.531, 3.275], [9.524, 6.077, 8.386], [3.185, 7.323, 0.906], [6.982, 10.726, 2.808], [3.408, 10.529, 5.564], [9.845, 0.483, 9.499], [1.386, 10.295, 0.339], [9.283, 6.656, 5.909], [8.568, 2.865, 9.487], [3.52, 3.247, 8.236], [4.488, 10.377, 7.923], [0.577, 2.059, 0.495], [10.206, 7.311, 3.345], [1.413, 6.308, 7.412], [1.502, 9.277, 6.508], [4.103, 7.964, 6.505], [3.859, 4.091, 2.862], [8.546, 3.915, 6.919], [0.366, 7.524, 10.547], [8.943, 8.346, 9.322], [6.792, 8.179, 1.651], [4.096, 6.164, 8.793], [3.744, 6.067, 4.74], [6.22, 1.896, 8.055], [2.726, 8.729, 8.8], [6.765, 4.058, 2.012], [3.222, 1.81, 0.166]], "Sc": [[2.197, 4.191, 4.033], [2.155, 1.284, 1.955], [1.922, 2.765, 9.64], [7.154, 6.042, 1.528], [8.594, 10.312, 5.698]], "Y": [[7.461, 5.056, 8.242], [3.459, 10.578, 9.986], [2.447, 1.75, 6.711], [10.711, 4.562, 6.76], [2.062, 6.421, 9.758], [5.364, 8.107, 8.521], [4.921, 2.732, 1.243], [9.953, 3.779, 0.387], [0.607, 7.467, 5.674], [3.405, 5.473, 6.844], [5.1, 0.541, 4.387]]}}, "run_times": ["melt and quench on the learned potential PET-MAD-S 1.6 (with VASP's single points, to correct its pressure), 6 runs (100 atoms): 7,081 to 7,346 s each on 4 vCPUs (AMD EPYC).", "r²SCAN+rVV10 relaxation in VASP, 6 runs (100 atoms): 462 to 2,077 s each on 16 vCPUs (AMD EPYC).", "r²SCAN response to a field in VASP, 4 runs (100 atoms): 1,156 to 3,477 s each on 16 vCPUs (AMD EPYC, Intel Xeon).", "r²SCAN+rVV10 force constants in VASP, 4 runs (100 atoms): 591 to 1,553 s each on 16 vCPUs (AMD EPYC, Intel Xeon).", "r²SCAN+rVV10 elastic constants in VASP, 5 runs (100 atoms): 887 to 1,405 s each on 16 vCPUs (AMD EPYC, Intel Xeon).", "HSE06 levels in VASP, 4 runs (100 atoms): 141 to 358 s each on 16 vCPUs (AMD EPYC, Intel Xeon).", "r²SCAN optical spectrum in VASP, 4 runs (100 atoms): 916 to 1,004 s each on 16 vCPUs (AMD EPYC).", "r²SCAN+rVV10 elastic constants in VASP, with no result: 785 s on 16 vCPUs (Intel Xeon)."]}